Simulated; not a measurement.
{"formula": "TeSe3O", "space_group": "P1", "property": "point defect", "of": {"defect": "S on O's site", "site": ["O", "1a", 0.3326, 0.8015, 0.0154]}, "method": {"name": "r²SCAN+rVV10 supercell at one k-point, searched from several starting structures in PBEsol, corrected for its size, and set against HSE06's band edges", "program": "VASP 6.6.1, with our DFT code for the band edges and the permittivity, and pydefect 0.10.1 for the correction", "known_error": "This sort of defect wasn't checked systematically, but donors' levels deeper than 0.1 eV were 0.4 eV from measured ones on average, and anion vacancies' 0.6 eV; formation energies were 0.5 eV off for Schottky and Frenkel pairs, nearly all in halides, and a like calculation of neutral oxygen vacancies was 0.8 eV off."}, "notes": ["Charges from +2 to −4 were calculated, in a supercell of 50 atoms whose images lie 11.1 Å apart. There, at one mean-value k-point, away from Γ, VASP relaxed 25 defect structures with PBEsol, and then, with r²SCAN+rVV10, the best at each charge that the defect held. A relaxation stops, often at its first step in the second functional, once it is predicted to gain under 4 meV more in the first or 8 meV in the second, and that gain is counted. One that runs out of steps may have up to 50 meV left. The size correction (after Kumagai and Oba) uses a static permittivity of 11 to 33 by axis. Of two sites it is on the one that is lowest at a charge of 0, by 0.05 eV in PBEsol. Its other charges were started only there, and on another site its levels may differ.", "An electron that might trap itself beside it wasn't sought. Only the nearest neighbours are listed, so longer bonds may be left out.", "The remaining notes are on the crystal's structure and ground state.", "The gap in r²SCAN+rVV10 is typically 20 to 30% too narrow, by our tests.", "With spin–orbit coupling a gap in r²SCAN+rVV10 is usually too narrow, so it needn't be nearer the real one than the gap without."], "caution": "Some of these results are doubtful; see the notes after them.", "values": {"stable_charges": null, "transition_levels": null, "formation_energy_with_fermi_level_at_valence_band_top_eV": null, "formation_energy_with_fermi_level_in_mid_gap_eV": null}, "structure": {"cell": {"a": 4.292, "b": 6.213, "c": 9.954, "alpha": 101.27, "beta": 98.02, "gamma": 95.71}, "sites": [["Te", "1a", 0, 0, 0], ["Te", "1a", 0.3267, 0.5529, 0.8576], ["Se", "1a", 0.1193, 0.5622, 0.3597], ["Se", "1a", 0.2708, 0.9002, 0.7171], ["Se", "1a", 0.2645, 0.2219, 0.4055], ["Se", "1a", 0.4219, 0.3339, 0.0748], ["Se", "1a", 0.8498, 0.7148, 0.5411], ["Se", "1a", 0.8767, 0.9728, 0.251], ["O", "1a", 0.3326, 0.8015, 0.0154], ["O", "1a", 0.7718, 0.6078, 0.887]], "relaxed_in": "r²SCAN+rVV10", "starting_structure": "a calculated one from the Alexandria database"}, "ground_state": {"method": "r²SCAN+rVV10", "program": "our DFT code", "energy_above_hull_meV_per_atom": 111, "magnetic_order": "none"}, "notes_on_the_results": {"notes": ["The band edges are HSE06's, by our DFT code, 1.8 eV apart. Aligned by the mean electrostatic potential, HSE06's valence-band top lies 0.25 eV below r²SCAN+rVV10's, and its conduction-band bottom 0.23 eV above r²SCAN+rVV10's, whose gap is 1.36 eV with the supercell's settings. These values leave out spin–orbit coupling, which narrows the ground state's gap by 0.12 eV. Unless it is said below, a deep level stays put while those edges move, so its depth changes by that edge's shift.", "The defect's levels aren't settled, since at a charge of −2 and −4 the whole cell rearranged. Started from the same rearrangement, the perfect supercell gains nothing that matters in PBEsol, so the rearrangement is the defect's own, and reaches too far for this cell.", "The study goes on without counting those runs of the defect, so none of the numbers below is settled. That leaves no calculated state at a charge of −4, though one there may be stable. It may lie far lower, so any formation energy below may be far too high, and any charge beyond those that were calculated is a guess. As the Fermi level rises through the gap, the defect's charge goes from +2 to 0, then −2, then −3. (+2/0) isn't settled: at a charge of +1, its electron might trap itself in so polar a crystal, and no distortion that would trap it was calculated. Whatever that state's energy, the charges +2 and 0 cross 0.17 eV above the valence-band top and 1.67 eV below the conduction-band bottom. The charge of 0 may not be stable at all, since the state at a charge of +1 may lie lower. (0/−2) lies 1.33 eV above the valence-band top and 0.51 eV below the conduction-band bottom. It takes more than one electron at once, but there the charge −1 lies 0.07 eV higher, so near that a negative U isn't shown. (−2/−3) lies 1.43 eV above the valence-band top and 0.41 eV below the conduction-band bottom.", "At a charge of 0, it has 2 Te at 2.42 to 2.45 Å and 1 O at 2.92 Å, where O had 2 Te at 1.98 Å and 1 O at 2.62 Å, and lies 0.7 Å off the site. At a charge of +2, it has 2 Te at 2.41 to 2.44 Å and 1 O at 2.94 Å, where O had 2 Te at 1.98 Å and 1 O at 2.62 Å, and lies 0.8 Å off the site, and 2 Se atoms have moved 0.7 to 0.8 Å towards the defect's site. At a charge of −2, it has 2 Te at 2.39 to 2.57 Å and 1 Se at 2.86 Å, where O had 2 Te at 1.98 Å and 1 Se at 3.01 Å (of which 1 Te is now 3.26 Å away), and lies 0.9 Å off the site, and one O atom has moved 1.0 Å away from the defect's site. At a charge of −3, with one unpaired electron and 64% of the atoms' spin on one Se and one Te, it has 2 Te at 2.41 to 2.47 Å, where O had 2 Te at 1.98 Å (of which 1 Te is now 3.32 Å away), and lies 1.0 Å off the site, and one O atom has moved 1.0 Å away from the defect's site.", "Formation energy, not settled: 1.44 eV with the Fermi level in mid-gap (1.11 eV at the valence-band top and 0.02 eV at the conduction-band bottom), under the conditions of growth that favour the defect most, with chemical potentials, counted from the elements at 0 K, of −0.95 eV for S and −1.66 eV for O, in equilibrium with elemental Se, solid TeO₂ from the Materials Project, solid TeSe₂ from the Materials Project and solid Te₂SO₇ from the Materials Project. These energies put the crystal 111 meV per atom above its competing phases of other formulas, so it is taken as level with them, which narrows the chemical potentials' range or fixes them.", "At a charge of −2 the defect can capture a hole from the valence-band top, which frees 1.26 eV. Its luminescence isn't settled, since its levels aren't, so these numbers are only for information. The atoms then move, by 4.8 amu^½ Å in mass-weighted distance, and give 0.42 eV to phonons, so the emission peaks at 0.84 eV. Of that relaxation, 0.11 eV is the correction for the cell's size, mostly for the ions' polarisation beyond it. The motion and its forces are only those within the cell. By the forces that set off that motion, the phonons' mean energy is 21 meV, and so the Huang–Rhys factor is 20. That makes the band 0.22 eV wide at half its height in the cold, and 0.36 eV at 300 K. The two states' parabolas cross 0.43 eV up, which is the classical barrier to capture without light. Any error in HSE06's gap passes into these energies. This capture is at the level (−1/−2), 1.26 eV above the valence-band top and 0.58 eV below the conduction-band bottom. That isn't among the levels above, since the state at a charge of −1 misses being stable by 0.07 eV where it comes nearest. In that state, with one unpaired electron and 69% of the atoms' spin on one Te and one S, it has 2 Te at 2.39 to 2.76 Å and 1 Se at 2.88 Å, where O had 2 Te at 1.98 Å and 1 Se at 3.01 Å (of which 1 Te is now 2.93 Å away), and lies 0.8 Å off the site, and one O atom has moved 0.9 Å away from the defect's site.", "At a charge of +2, −2 and −4 at least one starting structure didn't settle, or rearranged the whole cell, and is left out.", "These further numbers aren't settled. States at a charge of −2 and −4 aren't counted, since the whole cell rearranged. If they are counted, then by r²SCAN+rVV10's own states, at +2, 0, −1, −2, −3 and −4, (0/−2) lies 0.80 eV below the conduction-band bottom, and (−2/−4) lies 0.55 eV below the conduction-band bottom. With a calculated band mass of 1.2 free-electron masses, a hydrogen-like model would bind the electron at a charge of +1 by roughly 0.21 eV."]}, "run_times": {"this_property": ["Our DFT code, r²SCAN single point, 2 runs (10 atoms): 13 s (40 k-points) and 36 s (162 k-points) on 4 vCPUs (Intel Xeon 6975P-C).", "Our DFT code, r²SCAN single point with band energies, 2 runs (10 atoms, 40 k-points): 20 s (bands at 97 k-points) and 48 s (bands at 155 k-points) on 4 vCPUs.", "Our DFT code, r²SCAN single point with band energies (10 atoms, 40 k-points, bands at 45 k-points): 3 s on one H100 GPU.", "Our DFT code, r²SCAN single point with band energies (10 atoms, 84 k-points, bands at 4 k-points): 9 s on 16 vCPUs (AMD EPYC).", "Our DFT code, HSE06 single point with band energies (10 atoms, 84 k-points, bands at 9 k-points): 4.6 min on 32 vCPUs (AMD EPYC).", "Our DFT code, r²SCAN DFPT Γ-point phonons, permittivity and Born charges with their ground state (10 atoms, 80 k-points, further k-points of its own for the field's response): 97 s on 16 vCPUs (AMD EPYC).", "pydefect, finite-size charge corrections, 29 runs: 2 to 3 s each on 4 vCPUs, summing to 64 s.", "Its runs, timed or not, include those on the perfect crystal, and any on an element, but not those behind its hull of competing phases."]}}